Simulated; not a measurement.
{"formula": "CaY2Si3O10", "space_group": "P-1", "property": "spin–orbit splittings at the band edges", "method": {"name": "r²SCAN with spin–orbit coupling", "program": "dft", "known_error": "In our tests on 11 semiconductors with no atom heavier than tellurium, r²SCAN's split-off energies were typically 5% under the measured ones (in Carrier and Wei, arXiv:cond-mat/0403409), while its gaps are usually too narrow, and its spin splittings have had only one test against measurement (Sakano et al., arXiv:1205.3005)."}, "notes": ["The bands, and so the gap, were made self-consistent with spin–orbit coupling, with no atom moved.", "The crystal has an inversion, which with time reversal keeps every level twofold, so no band's spins are split.", "Coordinates of k are in the reciprocal axes of the conventional cell.", "The remaining notes are on the crystal's structure and ground state.", "The gap in r²SCAN is typically 20 to 30% too narrow, by our tests."], "structure": {"cell": {"a": 6.67, "b": 6.817, "c": 9.191, "alpha": 72.89, "beta": 85.99, "gamma": 87.61}, "sites": [["Ca", "2i", 0.1071, 0.4271, 0.3136], ["Y", "2i", 0.3378, 0.2427, 0.6841], ["Y", "2i", 0.3631, 0.7501, 0.9926], ["Si", "2i", 0.169, 0.2322, 0.043], ["Si", "2i", 0.1669, 0.8659, 0.3337], ["Si", "2i", 0.3772, 0.7542, 0.6284], ["O", "2i", 0.0243, 0.2796, 0.6063], ["O", "2i", 0.0332, 0.706, 0.0435], ["O", "2i", 0.1061, 0.093, 0.2222], ["O", "2i", 0.2453, 0.5535, 0.7108], ["O", "2i", 0.2612, 0.9024, 0.4814], ["O", "2i", 0.3165, 0.4028, 0.0713], ["O", "2i", 0.3236, 0.108, 0.9539], ["O", "2i", 0.3307, 0.7457, 0.2485], ["O", "2i", 0.3873, 0.897, 0.7411], ["O", "2i", 0.4091, 0.3172, 0.4361]], "relaxed_in": "r²SCAN", "starting_structure": "a guess, made by putting other elements into another crystal's structure, and relaxing or resizing it with learned potentials"}, "values": {"r²SCAN_gap_without_the_coupling_eV": 5.75, "r²SCAN_gap_with_the_coupling_eV": 5.75, "valence_top_at": "near k = (−0.1, 0.44, 0.31)", "conduction_bottom_at": "Γ", "valence_spin_splitting_meV": 0, "valence_spin_splitting_coefficient_α_eV_Å": 0, "conduction_spin_splitting_meV": 0, "conduction_spin_splitting_coefficient_α_eV_Å": 0}, "ground_state": {"method": "r²SCAN", "program": "dft", "energy_above_hull_meV_per_atom": 2, "magnetic_order": "none"}, "notes_on_the_results": {"notes": ["Without the coupling, neither edge is a threefold level that lies clear of the other bands, so no split-off energy is given."]}, "run_times": {"this_property": ["r²SCAN+SOC single point with band energies (32 atoms, 32 k-points, with a search for the band edges over many further k-points): 47 s on 16 vCPUs (AMD EPYC)."]}}